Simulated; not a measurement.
{"formula": "Rb2NaFeOF5", "space_group": "I4mm", "property": "effective masses", "method": {"name": "r²SCAN+U without spin–orbit coupling or phonons, as the bare bands' conductivity masses, averaged over each edge's carriers at 300 K", "program": "The DFT code and BoltzTraP2 26.3.1"}, "notes": ["A carrier's mass is the harmonic mean over directions.", "The distance to the next band is the least at one k-point, among the states within 0.1 eV of the edge.", "The masses are averaged over magnetic domains.", "The moments are held in their order, which a real crystal may have lost at 300 K. Another order, even of nearly the same energy, can halve or double a heavy mass.", "These masses can depend strongly on the U, and with the same U two codes differed by a quarter in one of our tests. Real carriers in such a crystal may hop as small polarons, which are left out.", "The remaining notes are on the crystal's structure and ground state.", "In our tests on five chlorides and bromides, the gap in r²SCAN with a U was up to 1.5 eV too narrow. We have tested no fluoride, whose gap may be several eV too narrow.", "r²SCAN+U can choose the wrong magnetic order, or give one to a crystal that really has none."], "caution": "Some of these results are doubtful; see the notes after them.", "structure": {"cell": {"a": 5.978, "c": 8.274}, "sites": [["Rb", "4b", 0, 0.5, 0], ["Na", "2a", 0, 0, 0.2475], ["Fe", "2a", 0, 0, 0.7393], ["O", "2a", 0, 0, 0.5388], ["F", "2a", 0, 0, 0.9705], ["F", "8c", 0.2304, 0.2304, 0.7535]], "relaxed_in": "r²SCAN+U (U = 2.5 eV on Fe)", "starting_structure": "a calculated one from the Open Quantum Materials Database"}, "values": {"electron_mass_mₑ": 4.4, "electron_masses_by_direction_mₑ": {"in the ab plane": 6.6, "along c": 2.6}, "electron_density_of_states_mass_mₑ": 4.4, "effective_density_of_conduction_states_at_300_K_per_cm3": 2.3e+20, "distance_to_the_next_conduction_band_of_its_spin_eV": 1.36, "hole_mass_mₑ": 20, "hole_masses_by_direction_mₑ": {"in the ab plane": 22, "along c": 17}, "hole_density_of_states_mass_mₑ": 18, "effective_density_of_valence_states_at_300_K_per_cm3": 1.9e+21, "distance_to_the_next_valence_band_of_its_spin_eV": 0.0}, "ground_state": {"method": "r²SCAN+U", "program": "dft", "energy_above_hull_meV_per_atom": 84, "magnetic_order": "antiferromagnetic", "kind_of_order_is_decided_in_this_method": false}, "notes_on_the_results": {"notes": ["Two bands of one spin meet at the valence top, to within 5 meV.", "The gap of these bands, 1.97 eV, is well under HSE06's, 3.58, but HSE06 can overstate the gaps of such compounds, so either may be the nearer.", "The magnetic cell is twice as large as the crystal's primitive cell. That folds the bands, so the next band can be the same one, brought from another wavevector.", "The remaining notes are on the crystal's structure and ground state.", "The magnetic order is undecided, since the lowest states are too close to rank with confidence.", "The gap depends on the order: in r²SCAN+U and on the same k-points, another state, with a net moment of 4.0 μB per formula unit, has a gap that is 0.25 eV narrower."], "on_the_method": {"known_error": "We have no test on magnets or on bands as narrow as its electrons' and holes', whose masses depend strongly on the functional and the U, and whose real carriers often hop as small polarons."}}, "run_times": {"this_property": ["r²SCAN+U single point with band energies, 5 runs (20 atoms, 192 k-points, spin-polarised): from 23 s (bands at 1 k-point) to 5.3 min (bands at 320 k-points) on 16 vCPUs (Intel Xeon), summing to 11 min.", "BoltzTraP2, band interpolation and Boltzmann transport (20 atoms, 12 bands, 174 irreducible k-points): 6 s on 4 vCPUs (AMD EPYC).", "Together these used 2.8 vCPU-hours."]}}